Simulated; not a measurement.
{"formula": "Ba3Au2Si4", "space_group": "C2/m", "property": "plasma frequency and Fermi velocity", "method": {"name": "r²SCAN", "program": "The DFT code and BoltzTraP2 26.3.1", "known_error": "In our tests on 28 metals, its plasma frequencies missed the measured ones by 13% in the median and were mostly too high, most of all in the magnets Fe and FeSn, at 1.7 and 2.6 times the measured."}, "notes": ["BoltzTraP2 interpolated the bands from 1815 irreducible k-points. The sums over the Fermi surface are at 300 K, without spin–orbit coupling. The plasma frequency is Drude's, unscreened. All electrons are taken to have one mean free path λ, which isn't calculated. Correlations that make electrons heavier are left out."], "values": {"plasma_frequency_eV": 2.97, "rms_fermi_velocity_1e5_m_per_s": 3.66, "resistivity_times_mean_free_path_1e-16_ohm_m2": 24.2, "lowest_plasma_frequency_eV": 1.48, "highest_plasma_frequency_eV": 3.78, "resistivity_times_mean_free_path_along_best_axis_1e-16_ohm_m2": 17.1, "resistivity_times_mean_free_path_along_worst_axis_1e-16_ohm_m2": 59.3}, "structure": {"cell": {"a": 12.559, "b": 4.255, "c": 9.011, "beta": 93.11}, "sites": [["Ba", "2a", 0, 0, 0], ["Ba", "4i", 0.3324, 0, 0.3328], ["Au", "4i", 0.3902, 0, 0.7212], ["Si", "4i", 0.051, 0, 0.3935], ["Si", "4i", 0.2779, 0, 0.9422]], "relaxed_in": "r²SCAN", "starting_structure": "a calculated one from the Alexandria database"}, "ground_state": {"method": "r²SCAN", "program": "dft", "energy_above_hull_meV_per_atom": 43, "magnetic_order": "none"}, "notes_on_the_results": {"notes": ["The plasma frequency is 3.78 eV along b, 3.15 at 16° from [10−1] and 1.48 at 3° from [101], with a root mean square of 2.97. On their own k-mesh, these sums have 0.67 states per eV and atom at the Fermi level.", "The resistivity times λ is 17.1 × 10⁻¹⁶ Ω m² along b, 20.7 at 14° from [10−1] and 59.3 at 5° from [101], with a harmonic mean of 24.2."]}, "run_times": {"this_property": ["r²SCAN single point with band energies, 7 runs (9 atoms, 200 k-points): from 9 s (bands at 91 k-points) to 45 s (bands at 1,815 k-points) on 16 vCPUs (AMD EPYC), summing to 2.3 min.", "BoltzTraP2, band interpolation and Boltzmann transport, 4 runs (9 atoms, 5 bands): from 3 s (91 irreducible k-points) to 13 s (1,815 irreducible k-points) on 4 vCPUs (AMD EPYC), summing to 22 s.", "Together these used 38 vCPU-minutes."]}}